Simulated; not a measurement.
{"formula": "GaBr", "space_group": "C2/m", "property": "effective masses", "method": {"name": "r²SCAN+rVV10 without spin–orbit coupling or phonons, as the bare bands' conductivity masses, averaged over each edge's carriers at 300 K", "program": "The DFT code and BoltzTraP2 26.3.1"}, "notes": ["The layers lie in the ab plane.", "A carrier's mass is the harmonic mean over directions.", "The distance to the next band is the least at one k-point, among the states within 0.1 eV of the edge.", "Coordinates of k are in the reciprocal axes of the conventional cell."], "caution": "Some of these results are doubtful; see the notes after them.", "values": {"electron_mass_mₑ": 0.48, "electron_masses_by_direction_mₑ": {"at 9° from a": 0.31, "along b": 0.58, "at 9° from the normal to the ab plane": 0.77}, "electron_mass_within_layers_mₑ": 0.41, "electron_density_of_states_mass_mₑ": 0.51, "effective_density_of_conduction_states_at_300_K_per_cm3": 9e+18, "conduction_bottom_at": "zone-boundary point k = (0, 0, 0.5)", "distance_to_the_next_conduction_band_eV": 0.57, "hole_mass_mₑ": 0.19, "hole_masses_by_direction_mₑ": {"along b": 0.07, "at 6° from a": 1.0, "at 6° from the normal to the ab plane": 3.6}, "hole_mass_within_layers_mₑ": 0.13, "hole_density_of_states_mass_mₑ": 0.59, "effective_density_of_valence_states_at_300_K_per_cm3": 1.1e+19, "valence_top_at": "zone-boundary point k = (1, 0, −0.5)", "distance_to_the_next_valence_band_eV": 2.42}, "structure": {"cell": {"a": 8.763, "b": 4.589, "c": 6.761, "beta": 112.96}, "sites": [["Ga", "4i", 0.2016, 0, -0.0004], ["Br", "4i", 0.0893, 0, 0.296]], "relaxed_in": "r²SCAN+rVV10", "starting_structure": "a calculated one from the Open Quantum Materials Database"}, "ground_state": {"method": "r²SCAN+rVV10", "program": "dft", "energy_above_hull_meV_per_atom": 29, "magnetic_order": "none"}, "notes_on_the_results": {"notes": ["The gap of these bands, 0.66 eV, is well under HSE06's with spin–orbit coupling, 1.16, so a light band's mass is probably too light.", "The remaining notes are on the crystal's structure and ground state.", "At its size, the gap in r²SCAN+rVV10 is typically 20 to 40% too narrow, by our tests, and can be under half the real one."], "on_the_method": {"known_error": "These bands' gap is far from HSE06's, which our tests don't cover, and a light band's mass can then be off by a factor of two or more."}}, "run_times": {"this_property": ["r²SCAN+rVV10 single point with band energies, 2 runs (4 atoms, 200 k-points): 9 s (bands at 223 k-points) and 10 s (bands at 116 k-points) on 4 vCPUs (Intel Xeon).", "r²SCAN+rVV10 single point with band energies, 3 runs (4 atoms, 200 k-points): from 5 s (bands at 253 k-points) to 7 s (bands at 320 k-points) on 16 vCPUs (Intel Xeon), summing to 17 s.", "BoltzTraP2, band interpolation and Boltzmann transport (4 atoms, 2 bands, 564 irreducible k-points): 5 s on 4 vCPUs (AMD EPYC).", "Together these used 6.1 vCPU-minutes."]}}